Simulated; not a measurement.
{"formula": "Na2Mg2RuH8", "space_group": "Pbam", "property": "band gap under pressure", "method": {"name": "r²SCAN, from cells of slightly less and more volume with the shape and atoms relaxed, at 0 K", "program": "dft", "known_error": "In our tests of r²SCAN on nine mostly stiff crystals without moments, the gap's dE/d ln V was on average 1.0 eV from the measured one and its dE/dP 7 meV per GPa, though a soft crystal's error per GPa can be many times that."}, "notes": ["The remaining notes are on the crystal's structure and ground state.", "The gap in r²SCAN is typically 20 to 30% too narrow, by our tests."], "values": {"gap_slope_with_pressure_meV_per_GPa": 47.7, "gap_slope_with_log_volume_eV": -2.05, "least_direct_gap_slope_with_log_volume_eV": -3.09, "hydrostatic_bulk_modulus_GPa": 43.1}, "structure": {"cell": {"a": 5.337, "b": 11.005, "c": 4.619}, "sites": [["Na", "4g", 0.0016, 0.3595, 0], ["Mg", "4h", 0.041, 0.868, 0.5], ["Ru", "2a", 0, 0, 0], ["H", "4g", 0.0394, 0.847, 0], ["H", "4h", 0.1434, 0.2808, 0.5], ["H", "8i", 0.2264, 0.0137, 0.2528]], "relaxed_in": "r²SCAN", "starting_structure": "a calculated one from the Materials Cloud three-dimensional crystals database, as copied in the data set Massive Atomic Diversity"}, "ground_state": {"method": "r²SCAN", "program": "dft", "energy_above_hull_meV_per_atom": 0, "band_gap_eV": 3.19, "magnetic_order": "none"}, "notes_on_the_results": {"notes": ["With 2% less and more volume (steps of 0.02 in ln V), and the shape and atoms relaxed, the pressure changes by +0.90 and −0.83 GPa, which is a bulk modulus of 43.1 GPa. Each 1% of volume changes a by 0.44%, b by 0.33% and c by 0.23%.", "The r²SCAN gap changes by +41 meV when squeezed and by −41 meV when stretched, so dE/d ln V is −2.05 eV and dE/dP is 47.7 meV per GPa.", "The least direct gap changes by +62 meV when squeezed and by −61 meV when stretched, so its dE/d ln V is −3.09 eV and its dE/dP is 71.6 meV per GPa."]}, "run_times": {"this_property": ["r²SCAN relaxation in a fixed cell, 6 runs (26 atoms, 144 k-points): from 10 s (1 step) to 34 s (5 steps) on 16 vCPUs (AMD EPYC), summing to 1.7 min.", "r²SCAN single point with band energies, 2 runs (26 atoms, bands at 23 k-points): 7 s (48 k-points) and 7 s (40 k-points) on 16 vCPUs (AMD EPYC).", "r²SCAN single point with band energies (26 atoms, 40 k-points, bands at 23 k-points): 17 s on 4 vCPUs (AMD EPYC).", "Together these used 33 vCPU-minutes."]}}